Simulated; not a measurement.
{"formula": "VRh6Ga", "space_group": "P4/mmm", "property": "magnetic ground state among collinear orders", "method": {"name": "r²SCAN", "program": "dft", "known_error": "On metals of V to Ni other than oxides and halides in our tests, it told rightly whether a magnet has a net moment or is an antiferromagnet in 82 of 96, made strong magnets' net moments 14% too large on average, and gave moments to 13 of 22 that have no magnetic order. Its competing phases and elements may have used any of our builds. Put on one zero, their energies agreed within 0.13 meV per atom in nine of ten, but about one magnetic run in fifty ended in another state."}, "values": {"magnetic_order": "none", "kind_of_order_is_decided_in_this_method": true, "net_moment_μB_per_formula_unit": 0.0}, "structure": {"cell": {"a": 3.794, "c": 7.564}, "sites": [["V", "1a", 0, 0, 0], ["Rh", "1c", 0.5, 0.5, 0], ["Rh", "1d", 0.5, 0.5, 0.5], ["Rh", "4i", 0, 0.5, 0.2435], ["Ga", "1b", 0, 0, 0.5]], "relaxed_in": "r²SCAN", "starting_structure": "a calculated one from the Alexandria database"}, "ground_state": {"method": "r²SCAN", "program": "dft", "energy_above_hull_meV_per_atom": 9}, "notes_on_the_results": {"notes": ["No lower state came from starting with parallel or opposed spins."]}}